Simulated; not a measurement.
{"formula": "NbMoGaC", "space_group": "P6_3mc", "property": "plasma frequency and Fermi velocity", "method": {"name": "r²SCAN", "program": "The DFT code and BoltzTraP2 26.3.1", "known_error": "In our tests on 28 metals, its plasma frequencies missed the measured ones by 13% in the median and were mostly too high, most of all in the magnets Fe and FeSn, at 1.7 and 2.6 times the measured."}, "notes": ["BoltzTraP2 interpolated the bands from 2480 irreducible k-points. The sums over the Fermi surface are at 300 K, without spin–orbit coupling. The plasma frequency is Drude's, unscreened. All electrons are taken to have one mean free path λ, which isn't calculated. Correlations that make electrons heavier are left out."], "values": {"plasma_frequency_eV": 4.56, "rms_fermi_velocity_1e5_m_per_s": 4.49, "resistivity_times_mean_free_path_1e-16_ohm_m2": 11.8, "lowest_plasma_frequency_eV": 2.93, "highest_plasma_frequency_eV": 5.19, "resistivity_times_mean_free_path_along_best_axis_1e-16_ohm_m2": 9.34, "resistivity_times_mean_free_path_along_worst_axis_1e-16_ohm_m2": 24.8}, "structure": {"cell": {"a": 3.118, "c": 13.154}, "sites": [["Nb", "2b", "1/3", "2/3", 0], ["Mo", "2b", "1/3", "2/3", 0.3215], ["Ga", "2b", "1/3", "2/3", 0.6646], ["C", "2a", 0, 0, 0.4061]], "relaxed_in": "r²SCAN", "starting_structure": "a calculated one from the Open Quantum Materials Database"}, "ground_state": {"method": "r²SCAN", "program": "dft", "energy_above_hull_meV_per_atom": 52, "magnetic_order": "none"}, "notes_on_the_results": {"notes": ["The plasma frequency is 5.19 eV in the ab plane and 2.93 along c, with a root mean square of 4.56. On their own k-mesh, these sums have 0.55 states per eV and atom at the Fermi level.", "The resistivity times λ is 9.34 × 10⁻¹⁶ Ω m² in the ab plane and 24.8 along c, with a harmonic mean of 11.8."]}, "run_times": {"this_property": ["r²SCAN single point with band energies, 2 runs (8 atoms, 507 k-points): 8 s (bands at 81 k-points) and 10 s (bands at 144 k-points) on 4 vCPUs (AMD EPYC).", "r²SCAN single point with band energies, 8 runs (8 atoms, 507 k-points): from 8 s (bands at 320 k-points) to 33 s (bands at 1,240 k-points) on 16 vCPUs, summing to 2.0 min.", "BoltzTraP2, band interpolation and Boltzmann transport, 5 runs (8 atoms, 6 bands): from 5 s (144 irreducible k-points) to 48 s (2,480 irreducible k-points) on 4 vCPUs (Intel Xeon), summing to 78 s.", "Together these used 39 vCPU-minutes."]}}